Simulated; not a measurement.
{"formula": "YPtSb", "space_group": "F-43m", "property": "Seebeck coefficient against doping and temperature", "of": {"carriers": "holes"}, "method": {"name": "Boltzmann equation at a constant relaxation time, on r²SCAN's bands with spin–orbit coupling", "program": "The DFT code and BoltzTraP2 26.3.1", "known_error": "In our tests on 18 doped crystals with gaps under 1 eV in r²SCAN, it missed 76 measured coefficients by 24 μV/K in the median, and nine in ten by under 100."}, "notes": ["BoltzTraP2 interpolated the bands from 106 k-points that symmetry leaves distinct, and misses further points near the edges by about 2 meV.", "In an intermetallic compound of a transition metal, HSE06 can make the gap far too wide.", "Each mass is that of one parabolic band with as many holes and the same conductivity or Seebeck coefficient. Those are of the holes alone, and count the undoped crystal's own among them.", "While one sign of carrier conducts, the coefficient depends on how the relaxation time changes with energy, and not on its length. The second set of values has scattering in proportion to the density of states, which in doped crystals missed measurements by more, nearly always falling short, and sometimes had the wrong sign.", "Doping only moves the Fermi level in the static crystal's bands, which is crude at 10²¹ per cm³. Phonon drag and polarons are left out, and whether the crystal can be so doped or so heated isn't calculated.", "The remaining notes are on the crystal's structure and ground state.", "The ground state's two gaps alone don't show whether spin–orbit coupling has inverted the bands.", "With spin–orbit coupling a gap in r²SCAN is usually too narrow, unless the bands are inverted, so it needn't be nearer the real one than the gap without."], "caution": "Some of these results are doubtful; see the notes after them.", "structure": {"cell": {"a": 6.585}, "sites": [["Y", "4a", 0, 0, 0], ["Pt", "4c", 0.25, 0.25, 0.25], ["Sb", "4b", 0.5, 0.5, 0.5]], "relaxed_in": "r²SCAN", "starting_structure": "a measured one from the Crystallography Open Database"}, "values": {"net_doping_per_cm3": [1e+18, 1e+19, 1e+20, 1e+21], "seebeck_coefficient_microvolt_per_K": {"300 K": [354, 171, 56, null], "600 K": [232, 257, 108, null], "900 K": [76, 209, 152, null]}, "seebeck_coefficient_with_scattering_by_density_of_states_microvolt_per_K": {"300 K": [290, 120, 21, null], "600 K": [-150, 159, 50, null], "900 K": [-78, 27, 76, null]}, "conductivity_over_relaxation_time_1e18_per_ohm_m_s": {"300 K": [0.12, 1.2, 9.6, null], "600 K": [0.19, 1.1, 9.1, null], "900 K": [0.92, 1.4, 8.5, null]}, "undoped_seebeck_coefficient_microvolt_per_K": {"300 K": -227, "600 K": 25, "900 K": 50}, "undoped_seebeck_coefficient_with_scattering_by_density_of_states_microvolt_per_K": {"300 K": -410, "600 K": -210, "900 K": -88}, "undoped_conductivity_over_relaxation_time_1e18_per_ohm_m_s": {"300 K": 0.0052, "600 K": 0.15, "900 K": 0.89}, "undoped_carriers_of_each_sign_per_cm3": {"300 K": 8800000000000000.0, "600 K": 7.2e+17, "900 K": 6e+18}, "fermi_level_below_the_valence_band_top_eV": {"300 K": [-0.04, 0.03, 0.19, null], "600 K": [-0.13, -0.01, 0.18, null], "900 K": [-0.12, -0.07, 0.14, null]}, "conductivity_mass_in_electron_masses": {"300 K": [0.23, 0.24, 0.29, null], "600 K": [0.26, 0.26, 0.31, null], "900 K": [0.29, 0.29, 0.33, null]}, "seebeck_mass_in_electron_masses": {"300 K": [0.34, 0.34, 0.41, null], "600 K": [0.37, 0.37, 0.42, null], "900 K": [0.41, 0.41, 0.45, null]}, "highest_power_factor_over_relaxation_time_1e10_W_per_m_K2_s": {"300 K": 3.6, "600 K": 11, "900 K": 23}, "doping_at_that_power_factor_per_cm3": {"300 K": 2e+19, "600 K": 8e+19, "900 K": 7e+20}, "seebeck_coefficient_at_that_power_factor_microvolt_per_K": {"300 K": 128, "600 K": 121, "900 K": 73}, "with_a_coefficient_of_at_least_100_microvolt_per_K": {"highest_power_factor_over_relaxation_time_1e10_W_per_m_K2_s": {"900 K": 21}, "doping_at_that_power_factor_per_cm3": {"900 K": 3e+20}, "seebeck_coefficient_at_that_power_factor_microvolt_per_K": {"900 K": 100}}, "gap_of_these_bands_eV": 0.25}, "ground_state": {"method": "r²SCAN", "program": "dft", "energy_above_hull_meV_per_atom": 0, "magnetic_order": "none"}, "notes_on_the_results": {"notes": ["The undoped crystal's own electrons and holes change the coefficient by 10 μV/K or more up to 10¹⁸ per cm³ at 600 K and up to 10¹⁹ at 900 K, and the second set's often at heavier doping and lower temperature too. Those values hang on the gap, and on giving electrons and holes the same relaxation time. HSE06 gives these bands a gap of 0.58 eV.", "The bands have a gap of 0.25 eV, against a gap of 0.46 eV without spin–orbit coupling.", "Within 0.3 eV of their top, the valence bands have maxima at Γ (one valley, shared by 2 bands).", "The undoped values hang on the gap, and the coefficient above all on the assumption that electrons and holes have the same relaxation time. At 600 and 900 K the two sets disagree even in its sign, so the bands alone don't settle it. At 300 K they hold only for a perfect crystal, since a real one's defects can outnumber so few carriers.", "A null Seebeck coefficient at one doping is where the Fermi level would lie over 0.5 eV beyond the gap, which wasn't calculated.", "The highest power factor is sought among the dopings of 10¹⁷ to 10²¹ per cm³ that give the coefficient the carriers' own sign, and leave the Fermi level within 0.5 eV of the gap. At 900 K it is still rising at one of those limits. At 900 K its coefficient is under 100 μV/K in size, so the carriers' own conduction of heat would leave a poor thermoelectric.", "The remaining notes are on the crystal's structure and ground state.", "Without spin–orbit coupling, a narrow gap in r²SCAN of a compound of Sb, Te, Hg or Tl can be too wide as well as too narrow."]}, "run_times": {"this_property": ["r²SCAN+SOC single point with band energies, 4 runs (3 atoms, 7×7×7 k-mesh): from 10 s (bands at 14 k-points) to 22 s (bands at 71 k-points) on 4 vCPUs (AMD EPYC), summing to 60 s.", "BoltzTraP2, band interpolation and Boltzmann transport (3 atoms, 12 bands, 106 irreducible k-points): 14 s on 4 vCPUs (Intel Xeon).", "BoltzTraP2, band interpolation and search for valleys (3 atoms, 12 bands, 106 irreducible k-points): 17 s on 4 vCPUs (Intel Xeon).", "Together these used 6.1 vCPU-minutes."]}}